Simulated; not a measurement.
{"formula": "CdSe", "space_group": "P6_3mc", "property": "point defect", "of": {"defect": "Ag on Cd's site", "site": ["Cd", "2b", "1/3", "2/3", 0.2501]}, "method": {"name": "HSE06 supercell at one k-point, with the atoms held where r²SCAN+rVV10 left them after a search in PBEsol, and corrected for its size", "program": "VASP 6.6.1, with our DFT code for the band gap and the permittivities, and pydefect 0.10.1 for the correction", "known_error": "Only two deep acceptors' levels were checked, which were 0.06 and 0.13 eV deeper than measured; it binds localised holes less deeply than our study in r²SCAN, by up to 2 eV in the widest gaps."}, "notes": ["Charges from +3 to −3 were calculated, in a supercell of 56 atoms whose images lie 11.4 Å apart. There, at one mean-value k-point, away from Γ, VASP relaxed 20 defect structures with PBEsol, and then, with r²SCAN+rVV10, the best at each charge that the defect held. A relaxation stops, often at its first step in the second functional, once it is predicted to gain under 4 meV more in the first or 8 meV in the second, and that gain is counted. One that runs out of steps may have up to 50 meV left. The size correction (after Kumagai and Oba) uses a static permittivity of 9.7 to 9.9 by axis. Of two sites it is on the one that is lowest at a charge of −1, by 0.01 eV in PBEsol. Its other charges were started only there, and on another site its levels may differ.", "Where Ag has a partly filled d or f shell, its levels are less sure, since its structures and spins are r²SCAN's, and a hybrid too can misplace such a shell.", "Only the nearest neighbours are listed, so longer bonds may be left out.", "The remaining notes are on the crystal's structure and ground state.", "A crystal with this formula and space group has been made, but this one began from another, predicted structure, and needn't have the same arrangement of atoms."], "caution": "The crystal's structure or ground state is in some doubt; see the notes after the results.", "values": {"host_band_gap_eV": 1.55, "stable_charges": [0, -1], "further_charges_may_be_stable": true, "transition_levels": [{"charges": "0/-1", "above_valence_band_eV": 0.47, "below_conduction_band_eV": 1.08}]}, "structure": {"cell": {"a": 4.316, "c": 14.081}, "sites": [["Cd", "2a", 0, 0, 0], ["Cd", "2b", "1/3", "2/3", 0.2501], ["Se", "2a", 0, 0, 0.1877], ["Se", "2b", "1/3", "2/3", 0.4379]], "relaxed_in": "r²SCAN+rVV10", "starting_structure": "a calculated one from the Open Quantum Materials Database"}, "ground_state": {"method": "r²SCAN+rVV10", "program": "our DFT code", "energy_above_hull_meV_per_atom": 0, "magnetic_order": "none"}, "notes_on_the_results": {"notes": ["VASP then ran HSE06 on three of the defect's structures and on the perfect cell, with the atoms held. Those are the states that were stable in r²SCAN or might become so, and the hybrid hasn't tested any other charge. The valence-band top is the perfect cell's highest level, moved by r²SCAN's step from its k-point to the true top, and the gap of 1.6 eV is HSE06's by our DFT code.", "As the Fermi level rises through the gap, the defect's charge goes from 0 to −1. (0/−1) lies 0.47 eV above the valence-band top and 1.08 eV below the conduction-band bottom. No positive state was found to be stable in the gap (but no starting structure put a second hole into the first one's distortion).", "Counting from the valence-band top, the study from r²SCAN+rVV10's energies, in the same gap, has (0/−1) at 0.72 eV. That study's energy at a charge of 0 isn't plain r²SCAN's, whose self-interaction tends to spread a carrier. The trapped hole's energy is taken from its orbital, as calculated in the same structure without that carrier.", "At a charge of −1, it has 4 Se at 2.60 Å, where Cd had 4 Se at 2.64 Å. At a charge of 0, with one unpaired electron and 60% of the atoms' spin on two Se and one Ag, it has 4 Se at 2.59 to 2.63 Å, where Cd had 4 Se at 2.64 Å.", "With self-interaction taken out, the study in r²SCAN traps a hole 0.72 eV from the valence-band top, at a charge of 0. Methods can differ by half an eV or more on such a carrier, even on one structure.", "The remaining notes are on the crystal's structure and ground state.", "At its size, the gap in r²SCAN+rVV10 is typically 20 to 40% too narrow, by our tests, and can be under half the real one."]}, "run_times": {"this_property": ["Our DFT code, r²SCAN single point, 2 runs (8 atoms): 8 s (54 k-points) and 14 s (243 k-points) on 4 vCPUs (AMD EPYC).", "Our DFT code, r²SCAN single point with band energies, 3 runs (8 atoms): from 9 s (54 k-points, bands at 3 k-points) to 13 s (54 k-points, bands at 46 k-points) on 4 vCPUs (AMD EPYC), summing to 34 s.", "Our DFT code, HSE06 single point (8 atoms, 98 k-points): 45 s on 16 vCPUs (AMD EPYC).", "Our DFT code, r²SCAN DFPT Γ-point phonons, permittivity and Born charges with their ground state (8 atoms, 147 k-points, 400-point k-mesh for the density and further k-points of its own for the field's response): 86 s on 16 vCPUs (AMD EPYC).", "pydefect, finite-size charge corrections, 29 runs: 2 to 4 s each on 4 vCPUs, summing to 62 s.", "Its runs, timed or not, include those on the perfect crystal, and the semilocal search for the defect's structures."]}}